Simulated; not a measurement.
{"formula": "LaSF", "space_group": "P4/nmm", "property": "vacancy", "of": {"defect": "S vacancy", "charge": 0}, "method": {"name": "r²SCAN supercell, relaxed in a fixed cell", "program": "dft", "known_error": "In 25 pure metals the vacancy's energy was 0.3 eV from the measured one on average and up to 1.1 eV off, and five vacancies other than O's in compounds with a gap were 0.2 to 1.1 eV too low; no alloy or metallic compound was checked, and of magnetic compounds only two oxides, whose O vacancies were 0.3 and 0.9 eV too high."}, "notes": ["It is in a supercell of 60 atoms that repeats every 11.4 Å.", "In the compound the chemical potential of S is at most its element's, and wherever it is lower, the vacancy costs less by as much.", "This functional tends to spread electrons that may really be localised, with a distortion and a deep level, and no starting structure was made to localise a single one.", "Only the neutral defect was calculated, though in a crystal with a gap a charged one may cost less.", "The remaining notes are on the crystal's structure and ground state.", "The gap in r²SCAN is typically 20 to 30% too narrow, by our tests."], "caution": "Some of these results are doubtful; see the notes after them.", "structure": {"origin_choice": 2, "cell": {"a": 4.055, "c": 6.972}, "sites": [["La", "2c", 0.25, 0.25, 0.2299], ["S", "2c", 0.25, 0.25, 0.6517], ["F", "2a", 0.75, 0.25, 0]], "relaxed_in": "r²SCAN", "starting_structure": "a measured one from the Crystallography Open Database"}, "values": {"formation_energy_with_its_atom_put_in_its_element_eV": 3.93, "the_same_with_no_atom_moved_eV": 4.63, "element_as": "orthorhombic S₈ (space group Fddd)", "change_of_net_moment_muB": null}, "ground_state": {"method": "r²SCAN", "program": "dft", "energy_above_hull_meV_per_atom": 0, "magnetic_order": "none"}, "notes_on_the_results": {"notes": ["Relaxing moves the nearest atoms: 5 La by 0.04 Å outwards; 4 F by 0.10 Å inwards.", "It has no moment. A state with 1.0 μB lies 0.24 eV lower in this cell. It was set aside, since it lies higher once each has its estimated correction for band filling. That estimate is rough for such a vacancy, so its moment is unsure. The crystal's gap in r²SCAN is 1.87 eV, and the vacancy leaves 2.0 electrons in the conduction band or near it. Electrons or holes crowd the band of so small a cell, and an estimate of that, 0.79 eV, has been taken off the energy. Even so, the vacancy's energy can lie 0.5 eV from a lone one's.", "A learned potential (PET-OMat) gave DFT its first guess, and found no other low minimum by pushing the atoms around this vacancy.", "The remaining notes are on the crystal's structure and ground state.", "Learned potentials relaxed some other structures of this formula and put them higher, and DFT didn't calculate them, so one may still be lower."]}, "run_times": {"this_property": ["The learned potential PET-OMat, relaxations of a supercell with a vacancy (59 atoms, 1 defect position): 30 s on 16 vCPUs (AMD EPYC).", "r²SCAN relaxation in a fixed cell, 3 runs (4 k-points): from 16 s (60 atoms, 4 steps) to 29 s (59 atoms, spin-polarised, 5 steps) on 16 vCPUs (Intel Xeon), summing to 70 s.", "r²SCAN single point, 5 runs: from 2 s (6 atoms, 40 k-points) to 72 s (59 atoms, 4 k-points, spin-polarised) on 4 vCPUs (AMD EPYC), summing to 2.3 min.", "r²SCAN single point (59 atoms, 16 k-points): 20 s on 16 vCPUs (Intel Xeon).", "Together these used 41 vCPU-minutes.", "Its runs, timed or not, include those on the perfect crystal, but not any shared ones behind its element's energy."]}}